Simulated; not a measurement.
{"formula": "NaAc2OsO6", "space_group": "P2_1/c", "property": "electric field gradients and quadrupole couplings", "method": {"name": "r²SCAN", "program": "dft", "known_error": "These runs use the DFT code's usual PAW data, as the ground state did."}, "notes": ["The gradients are for atoms at rest. Vzz is the tensor's principal value of largest size. A coupling is the size of eQVzz/h, for the isotope's tabulated quadrupole moment Q (Stone, IAEA, INDC(NDS)-0833, 2021). A site's number counts its element's sites in the structure's order.", "Spin–orbit coupling is left out, which can move the gradients at and beside Os. In our tests it moved some heavy elements' by next to nothing, and Bi's in Bi₂Se₃ by over half.", "We haven't compared a gradient at Ac and Os with measurement, so the known error doesn't cover it.", "The gradient at Os depends on how its open d shell is filled, which spin–orbit coupling, left out here, can change. In our tests on four salts of Fe with nearly degenerate d orbitals, the splittings were mostly 1.6 to 3 times too large.", "The remaining notes are on the crystal's structure and ground state.", "With spin–orbit coupling a gap in r²SCAN is usually too narrow, so it needn't be nearer the real one than the gap without.", "The magnetic orders were compared without spin–orbit coupling, which is strong on Os, and can change which is lowest.", "r²SCAN can choose the wrong magnetic order, or give one to a crystal that really has none."], "caution": "The crystal's structure or ground state is in some doubt; see the notes after the results.", "values": {"sites": {"Na": {"Vzz_1e21_V_per_m2": -0.34, "asymmetry": 0.56, "isotope": "23Na", "quadrupole_coupling_size_MHz": 0.849, "highest_NQR_line_MHz": 0.446}, "Ac": {"Vzz_1e21_V_per_m2": -22.7, "asymmetry": 0.4}, "Os": {"Vzz_1e21_V_per_m2": 2.09, "asymmetry": 0.68, "Vzz_axis": "towards a neighbouring O", "isotope": "189Os", "quadrupole_coupling_size_MHz": 43.5, "highest_NQR_line_MHz": 23.4}, "O1": {"Vzz_1e21_V_per_m2": 4.9, "asymmetry": 0.48, "isotope": "17O", "quadrupole_coupling_size_MHz": 3.03, "highest_NQR_line_MHz": 0.874}, "O2": {"Vzz_1e21_V_per_m2": 5.29, "asymmetry": 0.53, "isotope": "17O", "quadrupole_coupling_size_MHz": 3.27, "highest_NQR_line_MHz": 0.936}, "O3": {"Vzz_1e21_V_per_m2": 5.13, "asymmetry": 0.14, "isotope": "17O", "quadrupole_coupling_size_MHz": 3.18, "highest_NQR_line_MHz": 0.95}}}, "structure": {"cell": {"a": 5.771, "b": 5.951, "c": 10.022, "beta": 125.08}, "sites": [["Na", "2a", 0, 0, 0], ["Ac", "4e", 0.2387, 0.0514, 0.749], ["Os", "2d", 0.5, 0, 0.5], ["O", "4e", 0.1818, 0.1857, 0.4585], ["O", "4e", 0.2692, 0.7266, 0.4512], ["O", "4e", 0.3538, 0.0276, 0.2685]], "relaxed_in": "r²SCAN", "starting_structure": "a calculated one from the Alexandria database"}, "ground_state": {"method": "r²SCAN", "program": "dft", "energy_above_hull_meV_per_atom": 0, "magnetic_order": "antiferromagnetic"}, "notes_on_the_results": {"notes": ["By Löwdin's projections in the DFT code, Os's d orbitals hold 5.72 electrons, and dxy + dx²−y² − (dxz + dyz)/2 − dz² is 0.00, with z along the axis of Vzz. These counts move charge from anions to cations, so they compare only between sites with like neighbours, and to about 0.03 electron. A positive imbalance makes Vzz more positive, but uneven p orbitals, which aren't counted, often outweigh it.", "The gradients are those of the magnetic state, whose order, uneven filling of the orbitals or slight distortion can give a site a gradient or an asymmetry that the structure's symmetry forbids. Where it makes a site's atoms differ, the largest is given. Vzz runs from +2.02 to +2.09 at Os. An NQR line leaves out the hyperfine field of that order, which would split it.", "The remaining notes are on the crystal's structure and ground state.", "The ground state's band edges weren't searched for again with spin–orbit coupling, so its gap with that may be too wide.", "Without a U, the gap in r²SCAN of a compound with moments on an open d shell can be several times too narrow."]}, "run_times": {"this_property": ["r²SCAN single point with electric field gradients (40 atoms, 80 k-points, spin-polarised): 2.5 min on 16 vCPUs (Intel Xeon).", "r²SCAN single point (40 atoms, 80 k-points, spin-polarised): 5.1 min on 16 vCPUs (Intel Xeon).", "Together these used 2.0 vCPU-hours."]}}